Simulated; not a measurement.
{"formula": "BiF5", "space_group": "C2/c", "property": "large polarons", "method": {"name": "r²SCAN+rVV10, by Fröhlich's model and Feynman's solution of it, from the band masses, the Born charges and the vibrations at Γ, with the response to a field in r²SCAN", "program": "dft", "known_error": "In our tests on six simple semiconductors and halides, the electrons' coupling lay within 20% of the value that follows from measurements in five (listed by Devreese, arXiv:cond-mat/0004497) and was half of it in CuCl (whose measured phonon we took from memory), and holes, edges of d or f bands and compounds of Pb, Bi or Po weren't tested."}, "notes": ["Spin–orbit coupling is left out. Where an edge is made of the levels of Bi, other than s levels, it can change that carrier's mass severalfold, and the other values change with the mass.", "Masses are in electron masses, at the polar phonons' energy from each band edge, and α is the Fröhlich coupling. The model leaves out short-range forces, which can trap a carrier whatever its α.", "Here k is in the reciprocal vectors of the cell that is given.", "The remaining notes are on the crystal's structure and ground state.", "The gap of a halide in r²SCAN+rVV10 is typically 25 to 35% too narrow, by our tests."], "caution": "The crystal's structure or ground state is in some doubt; see the notes after the results.", "structure": {"cell": {"a": 9.681, "b": 4.891, "c": 7.96, "beta": 115.15}, "sites": [["Bi", "4a", 0, 0, 0], ["F", "4e", 0, 0.1624, 0.25], ["F", "8f", 0.0952, 0.3296, 0.9542], ["F", "8f", 0.2025, 0.1582, 0.6457]], "relaxed_in": "r²SCAN+rVV10", "starting_structure": "a calculated one from the Materials Project"}, "values": {"electron_frohlich_coupling": 4.54, "electron_polaron_binding_meV": 163, "electron_polaron_mass_m_e": 2.9, "hole_frohlich_coupling": null, "hole_polaron_binding_meV": null, "hole_polaron_mass_m_e": null, "mean_longitudinal_polar_phonon_meV": 34}, "ground_state": {"method": "r²SCAN+rVV10", "program": "dft", "energy_above_hull_meV_per_atom": 7, "magnetic_order": "none"}, "notes_on_the_results": {"notes": ["ε∞ is 2.55 and ε₀ is 6.75, and 1/ε∞ − 1/ε₀, as a mean over directions, is 0.227. The longitudinal polar modes that screen most lie between 18 and 77 meV. One mean stands for them only roughly.", "Electrons, at Γ: the conductivity mass is 0.92, and α uses ⟨√m⟩² = 0.92. Summed over the polar modes, α is 4.54, and with a mean phonon of 34 meV the length √(ħ/2mω) is 11.1 Å. The polaron is bound by 163 meV, and its mass is 2.9.", "Holes, at the zone-boundary point k = (0.5, 0.5, 0): the conductivity mass is 12, and α uses ⟨√m⟩² = 16. Summed over the polar modes, α is 18.93, and with a mean phonon of 34 meV the length √(ħ/2mω) is 2.7 Å. The polaron is bound by 1380 meV, and its mass is 83000. With the band's anisotropy, the coupling is taken to add to the polaron's mass as α = 24.85 would in a round band. By direction and band, the masses run from about 7.3 to 65 or more, so one mass stands for them only roughly. The polaron's binding and mass are unsure, since so strongly coupled a carrier may well trap itself and hop, which a large polaron's model doesn't describe. None of these numbers for the holes counts as a value, since in r²SCAN+rVV10 another valley at the zone-boundary point k = (1, 0, 0), or a flat stretch of the band, lies within 0.05 eV of their edge, and the model leaves that out.", "The remaining notes are on the crystal's structure and ground state.", "The crystal's relaxation moved far from the starting structure.", "The crystal lies 7 meV per atom above another structure of this formula, a measured one (COD 1537392) in space group I4/m."]}, "run_times": {"this_property": ["r²SCAN+rVV10 finite-difference Γ-point phonons with their ground state (12 atoms, 100 k-points): 1.8 min on 16 vCPUs (Intel Xeon).", "r²SCAN DFPT permittivity and Born charges with their ground state (12 atoms, 100 k-points, further k-points of its own for the field's response): 18 s on 16 vCPUs (AMD EPYC).", "r²SCAN+rVV10 single point with band energies, 2 runs (12 atoms, 60 k-points): 10 s (bands at 189 k-points) and 14 s (bands at 105 k-points) on 16 vCPUs (Intel Xeon).", "r²SCAN+rVV10 single point with band energies, 2 runs (12 atoms, 60 k-points, bands at 5 k-points): 11 to 12 s each on 4 vCPUs (Intel Xeon).", "Together these used 42 vCPU-minutes."]}}